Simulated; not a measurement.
{"formula": "Zn2MnPN4", "space_group": "I-42m", "property": "refractive index and optical absorption", "method": {"name": "r²SCAN by independent particles, moved to HSE06's gap, without excitons, local fields, phonons or spin–orbit coupling", "program": "dft", "known_error": "We have no test on magnets, and in our tests on 54 other crystals with direct gaps over 1.2 eV, it missed the refractive index measured below the gap by 3% on average."}, "notes": ["HSE06 can hold up moments and open a false gap in a compound that is really a metal, as many with one d electron or a mixed valence are.", "The onsets share the error of HSE06's gap. In our tests on 44 magnetic insulators of 3d metals, HSE06 missed the measured gap, mostly an edge of absorption, by 0.7 eV on average, and was usually too wide.", "The remaining notes are on the crystal's structure and ground state.", "r²SCAN can choose the wrong magnetic order, or give one to a crystal that really has none."], "caution": "Some of these results are doubtful; see the notes after them.", "values": {"refractive_index_at_long_wavelengths": 2.86, "electronic_permittivity": 8.15, "refractive_index_at_589_nm": 2.07, "refractive_index_at_589_nm_by_polarisation": {"across c": 1.79, "along c": 2.72}, "birefringence_at_long_wavelengths": 0.578, "birefringence_at_589_nm": 1.13, "abbe_number": null, "onset_of_direct_absorption_at_1_per_μm_eV": 1.29, "onset_above_band_gap_eV": 0.24, "onset_of_direct_absorption_at_10_per_μm_eV": 1.41, "direct_absorption_at_589_nm_per_μm": 16, "efficiency_of_an_ideal_solar_cell_0.5_μm_thick_by_direct_absorption_percent": 25.0}, "structure": {"cell": {"a": 4.476, "c": 8.535}, "sites": [["Zn", "4d", 0, 0.5, 0.25], ["Mn", "2a", 0, 0, 0], ["P", "2b", 0, 0, 0.5], ["N", "8i", 0.2177, 0.2177, 0.3933]], "relaxed_in": "r²SCAN", "starting_structure": "a calculated one from the Alexandria database"}, "ground_state": {"method": "r²SCAN", "program": "dft", "energy_above_hull_meV_per_atom": 52, "magnetic_order": "antiferromagnetic"}, "notes_on_the_results": {"notes": ["Every transition is moved up by 0.87 eV, which makes the least direct gap 1.29 eV, as in HSE06. The band gap in HSE06 is 1.05 eV, and without phonons nothing is absorbed between the two.", "The transition across r²SCAN's least direct gap is weak: its Kane energy 2|p|²/m is 0.26 eV, as a mean over polarisations (0.40 across c and 0.00 along c). The first transition at that point whose mean Kane energy is 1 eV or more lies 2.79 eV higher.", "Some polarisation reaches 1 per μm at 1.29 eV, and at 1.57 eV all of them do, a spread of 0.29 eV. By axis, it is first reached at 1.29 eV across c and 1.57 eV along c.", "Up to 8 eV, the mean ε₂, smoothed by 0.1 eV, has 5 peaks, of which the lowest in energy and the most prominent are 7.3 at 1.8 eV, 4.1 at 2.8 eV, 3.7 at 4.3 eV and 5.0 at 5.0 eV.", "Light of 589 nm lies above the direct gap, so the index there is the real part of a complex one, which we haven't tested and which can change fast with the wavelength. The mean index rises by 0.1884 from 656 to 486 nm, for an Abbe number of 5.7, which doesn't count, since the crystal absorbs at or near those wavelengths.", "Sunlight (AM1.5G) offers 45.6 mA/cm² above the band gap of 1.05 eV, of which a film 500 nm thick on a mirror, with no reflection at its front, absorbs 36.1 by direct transitions. With only the radiative loss of a perfect absorber with that gap, a film's efficiency would be 25.0%. That is as uncertain as the absorption near the edge.", "The shift exceeds the gap that it corrects, so the strength of the absorption near the edge is uncertain. Where that absorption is strong, the index is uncertain too, even at long wavelengths. In a magnet one shift for all transitions is crude, and those within an ion's own shell, which colour many such crystals, are missing.", "The order of its spins splits polarisations that the given structure makes alike, so the spread of the onsets is unsure, and the birefringence may owe something to that order.", "The remaining notes are on the crystal's structure and ground state.", "Calculated moments can open a gap as narrow as this crystal's in one that is really a metal, as r²SCAN's do in TaSe₂, though a real gap may also be wider."]}, "run_times": {"this_property": ["HSE06 single point with band energies (16 atoms, 48 k-points, bands at 5 k-points, spin-polarised): 48 s on 16 vCPUs (AMD EPYC).", "r²SCAN single point with independent-particle optics (16 atoms, 216 k-points, 115 bands, k·p interpolation between the k-points, spin-polarised): 50 s on 16 vCPUs (AMD EPYC).", "r²SCAN single point with independent-particle optics (16 atoms, 216 k-points, 1 k-point for the optics, 29 empty bands, spin-polarised): 38 s on 16 vCPUs (AMD EPYC).", "Together these used 36 vCPU-minutes."]}}